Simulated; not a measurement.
{"property": "XPS core-level shifts at a defect", "host": "β-Ga₂O₃", "formula": "Ga2O3", "space_group": "C2/m", "defect": "Se on a site of O", "symbol": "Se_O(+2)", "charge": 2, "series": ["Core-level shifts of Se in β-Ga₂O₃", "Core-level shifts of the host's atoms around a guest on a site of O in β-Ga₂O₃"], "method": "Every value is calculated by DFT, and not measured, in the plane-wave PAW program VASP 6.6.1. The cell has 170 sites, on a lattice from r²SCAN in our DFT code, with one mean-value k-point, a cutoff of 410 eV, a finer grid for the density than usual and the PAW files Ga_d_GW, O and Se_GW. The start is the lowest state of this charge in an earlier search of many sites, shapes and spins, in r²SCAN and HSE06. Its relaxation is in the meta-GGA r²SCAN, as a closed shell. That state's bonds, charges and core levels are used to choose at most three atoms, within 5.5 Å of the defect. On that structure, r²SCAN, the screened hybrid HSE06 and the GGA PBEsol give each one's binding energy as the difference of two total energies (ΔSCF), without and with a whole core hole. Its electron leaves the cell, the valence electrons relax, and the atoms and the other core electrons are held. The hole has no spin, and there is no spin–orbit coupling. Such an energy holds a constant of the PAW file, so only its shift is given, from a reference in the same supercell. Our own code aligns each cell with the perfect one by its far atoms' core levels, and takes out the potential of a charged defect's images, as Kumagai and Oba's point charges (Phys. Rev. B 89, 195205) in the crystal's calculated static permittivity. Bader charges are from critic2, with the smooth valence density summed in the whole density's basins, so they can differ from all-electron ones. The warm-ups start from neutral atoms' density, which in a charged cell draws a harmless warning from VASP's mixer (BRMIX).", "definitions": "A positive shift is to a higher binding energy. It's that between two peaks of one sample, with one Fermi level, in the limit of few defects. A defect that moves the Fermi level also moves all the peaks together, which isn't counted. A charged defect's own potential is counted, with no screening by free carriers or by a nearby defect of the other sign. The initial-state part is from the Kohn–Sham core level in the ground state, and the screening part is the rest, which is negative where the electrons screen the hole better than at the reference. The final state is the one that an SCF with a closed shell reached, and there are no satellites, widths or intensities. Few atoms lie beside a dilute defect, so a shift doesn't show that its peak could be seen. A small v is a vacancy.", "lab_check": "This method missed its lab check, whose mark was a mean miss of 25%. On 36 shifts of a host's atom with one or two known bonds changed, r²SCAN's mean miss was 0.63 eV, or 56% of the measured shifts' mean size (59% in HSE06 and 52% in PBEsol). Of the 34 that were measured at 0.3 eV or more, it gave 33 the right sign and 1 almost no shift, but it gave the smaller shift of Si–H in silicon the wrong sign. All are lines of O, C, Si, Ge or As, so no metal's line was checked, and none was measured at a lone defect in a bulk crystal. They are of the same bond at a surface, at an interface or in a film, where its strain, screening and charge differ. Our shift was too large in 13 of the 14 where our defect was charged (mostly O–H), and too small in 15 of the 22 where it was neutral. On 6 shifts between two forms of a guest, mostly in heavily doped or implanted samples, r²SCAN's mean miss was 2.55 eV (89%), with every sign right. Most of that miss is from two shifts in SiO₂ between forms of opposite charge, which it made about 2.5 times too large.", "known_error": "In our tests in r²SCAN, a cell about twice as large moved 35 shifts at 16 charged defects by a mean 0.02 eV (1.5% of their mean size) and at most 0.08, and 12 shifts at 6 neutral ones by a mean 0.04 eV (6%) and at most 0.15, at a deep defect in silicon. A cutoff of 600 eV with harder PAW files for the light elements moved 20 shifts by a mean 0.01 eV (0.7%). Like atoms' core levels in the perfect cells differ by up to 0.04 eV, and mostly by under 0.01, so a shift of under 0.1 eV means little. Searching 47 defects again, with three times the random moves, found a state that was over 0.1 eV lower at 5 of their 154 stable charges (3%), all in oxides.", "lines": [{"line": "Se 3d", "atom": "Se1", "which": "the defect's own Se", "neighbours_in_r²SCAN": "1 O at 1.86 Å and 3 Ga at 2.35 to 2.68 Å", "Bader_charge_in_r²SCAN_e": -0.02, "against": "the line of Se_O(0) in the same crystal", "shift_eV": {"r²SCAN": 2.6, "HSE06": 2.74, "PBEsol": 2.39}, "agreement_between_methods": "The three methods agree on the sign. They span 0.35 eV, or 14% of their mean size.", "parts_in_r²SCAN_eV": {"initial_state": 2.58, "screening": 0.02}, "alignment_and_images_included_in_r²SCAN_eV": 0.58, "reference_sites_in_r²SCAN": [{"neighbours": "5 Ga at 2.27 to 2.91 Å and 5 O at 2.82 to 2.94 Å", "Bader_charge_e": -0.82}]}, {"line": "O 1s", "atom": "O2", "which": "the O whose bonds the defect changes most, or one of several such, which is on or near a site of its own, 1.9 Å from the nearest part of the defect", "neighbours_in_r²SCAN": "1 Se at 1.86 Å and 2 Ga at 1.94 to 2.13 Å", "Bader_charge_in_r²SCAN_e": -1.11, "against": "the line of O on the same kind of site in the perfect crystal", "shift_eV": {"r²SCAN": 2.04, "HSE06": 2.13, "PBEsol": 1.87}, "shift_from_the_mean_line_of_all_its_sites_eV": {"r²SCAN": 1.81, "HSE06": 1.9, "PBEsol": 1.65}, "agreement_between_methods": "The three methods agree on the sign. They span 0.26 eV, or 13% of their mean size.", "parts_in_r²SCAN_eV": {"initial_state": 2.55, "screening": -0.51}, "alignment_and_images_included_in_r²SCAN_eV": 0.65, "reference_sites_in_r²SCAN": [{"share": 0.33, "neighbours": "4 Ga at 1.87 to 2.08 Å", "Bader_charge_e": -1.31, "shift_from_the_mean_eV": 0.1}, {"share": 0.33, "neighbours": "3 Ga at 1.84 to 1.94 Å", "Bader_charge_e": -1.3, "shift_from_the_mean_eV": 0.12}, {"is_this_atom's": true, "share": 0.33, "neighbours": "3 Ga at 1.84 to 1.94 Å", "Bader_charge_e": -1.3, "shift_from_the_mean_eV": -0.22}]}, {"line": "Ga 2p", "atom": "Ga3", "which": "the Ga whose bonds the defect changes most, or one of several such, which is on or near a site of its own, 2.4 Å from the nearest part of the defect", "neighbours_in_r²SCAN": "3 O at 1.80 to 1.84 Å and 1 Se at 2.35 Å", "Bader_charge_in_r²SCAN_e": 1.79, "against": "the line of Ga on the same kind of site in the perfect crystal", "shift_eV": {"r²SCAN": 0.97, "HSE06": 0.99, "PBEsol": 0.9}, "shift_from_the_mean_line_of_all_its_sites_eV": {"r²SCAN": 1.01, "HSE06": 1.03, "PBEsol": 0.97}, "agreement_between_methods": "The three methods agree on the sign. They span 0.09 eV, or 9% of their mean size.", "parts_in_r²SCAN_eV": {"initial_state": 1.26, "screening": -0.29}, "alignment_and_images_included_in_r²SCAN_eV": 0.64, "reference_sites_in_r²SCAN": [{"is_this_atom's": true, "share": 0.5, "neighbours": "4 O at 1.84 to 1.87 Å", "Bader_charge_e": 1.91, "shift_from_the_mean_eV": 0.04}, {"share": 0.5, "neighbours": "6 O at 1.94 to 2.08 Å", "Bader_charge_e": 2.0, "shift_from_the_mean_eV": -0.04}]}], "structure_in_r²SCAN": {"shape": "One Se lies 0.64 Å from a 3-fold site of O, with 1 O at 1.86 Å and 3 Ga at 2.35 to 2.68 Å. Of the host's other atoms, these have drawn apart: Ga–O from 1.94 to 2.76 Å. The site of O that holds Se is of kind 3 of 3, which has 3 Ga at 1.84 to 1.94 Å in the perfect crystal.", "largest_force_eV_per_Å": 0.03, "triplet_above_the_closed_shell_at_this_structure_and_k_point_eV": 2.0, "nearest_and_most_shifted_atoms": {"columns": "atom, x, y and z (Å from the defect's middle), Bader charge (e), and initial-state shift (eV; Ga 2p, O 1s and Se 3d) from its own site in the perfect crystal, or for one of the defect's own atoms from its reference", "rows": ["Se1 0.000 0.000 0.000 -0.02 +2.58", "O2 1.530 -0.904 -0.548 -1.11 +2.55", "Ga3 -1.198 0.142 -2.018 +1.79 +1.26", "Ga4 -0.913 -1.517 1.659 +1.89 +0.93", "Ga5 -0.868 1.865 1.723 +1.92 +1.14", "O6 1.972 1.776 -0.905 -1.29 +0.56", "O7 1.038 -1.362 2.323 -1.30 +0.69", "O8 0.408 0.194 -2.906 -1.29 +0.81", "Ga9 2.438 -1.292 1.123 +1.90 +1.02", "O10 -0.513 -2.951 0.389 -1.29 +0.53", "O11 1.050 1.753 2.246 -1.30 +0.67", "O12 -1.019 0.202 2.881 -1.29 +0.94", "Ga13 2.381 1.764 0.898 +1.91 +0.70", "O14 -2.056 -1.439 -1.820 -1.28 +0.71", "Ga15 2.287 0.301 -2.127 +2.00 +1.01", "O16 -2.017 1.727 -1.751 -1.27 +0.80", "O17 2.438 -1.340 -3.345 -1.29 +1.00", "Ga18 2.276 -2.986 -2.206 +1.96 +1.06"]}, "references": {"Se_O(0)": "One Se lies 0.49 Å from a 3-fold site of O, with 5 Ga at 2.27 to 2.91 Å and 5 O at 2.82 to 2.94 Å. The site of O that holds Se is of kind 3 of 3, which has 3 Ga at 1.84 to 1.94 Å in the perfect crystal."}, "primitive_cell_Å": ["0.0000 3.0398 0.0000", "-1.3888 0.0000 5.6410", "6.1283 -1.5199 0.0022"], "supercell_matrix": [[-2, -2, -1], [-4, 1, 0], [1, -1, -2]], "nearest_image_Å": 12.6}, "run_times": ["r²SCAN relaxation in VASP, with core levels and a triplet's single point, 2 runs (170 atoms): 1,594 to 1,686 s each on 16 vCPUs (AMD EPYC, Intel Xeon).", "r²SCAN relaxation of the perfect cell in VASP, with core levels (170 atoms): 1,010 s on 16 vCPUs (AMD EPYC).", "r²SCAN single point in VASP, and its Bader charges in critic2, 3 runs (170 atoms): 614 to 764 s each on 16 vCPUs (AMD EPYC, Intel Xeon).", "r²SCAN single points without a core hole and with each, in VASP, from a semilocal warm-up, 4 runs (170 atoms): 1,011 to 2,180 s each on 16 vCPUs (AMD EPYC, Intel Xeon).", "HSE06 single point without a core hole, in VASP, from a semilocal warm-up, 3 runs (170 atoms): 2,281 to 2,789 s each on 16 vCPUs (AMD EPYC).", "HSE06 single point with a core hole, in VASP, from a semilocal warm-up, 9 runs (170 atoms): 2,048 to 3,424 s each on 16 vCPUs (AMD EPYC, Intel Xeon).", "PBEsol single points without a core hole and with each, in VASP, from a semilocal warm-up, 4 runs (170 atoms): 679 to 969 s each on 16 vCPUs (AMD EPYC).", "PBEsol single point without a core hole, in VASP, from a semilocal warm-up (170 atoms): 371 s on 16 vCPUs (AMD EPYC)."]}